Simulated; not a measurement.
{"formula": "Ti2Zn2Sn", "space_group": "Cmmm", "property": "plasma frequency and Fermi velocity", "method": {"name": "r²SCAN", "program": "The DFT code and BoltzTraP2 26.3.1", "known_error": "In our tests on 28 metals, its plasma frequencies missed the measured ones by 13% in the median and were mostly too high, most of all in the magnets Fe and FeSn, at 1.7 and 2.6 times the measured."}, "notes": ["BoltzTraP2 interpolated the bands from 897 irreducible k-points. The sums over the Fermi surface are at 300 K, without spin–orbit coupling, averaged over magnetic domains. The plasma frequency is Drude's, unscreened. All electrons are taken to have one mean free path λ, which isn't calculated. Correlations that make electrons heavier are left out.", "These are the figures of the magnetic order that is given, and can change much with that order."], "caution": "The crystal's structure or ground state is in some doubt; see the notes after the results.", "structure": {"cell": {"a": 4.199, "b": 13.03, "c": 3.022}, "sites": [["Ti", "4i", 0, 0.1164, 0], ["Zn", "4j", 0, 0.2956, 0.5], ["Sn", "2c", 0.5, 0, 0.5]], "relaxed_in": "r²SCAN", "starting_structure": "a calculated one from the Alexandria database"}, "values": {"plasma_frequency_eV": 2.37, "rms_fermi_velocity_1e5_m_per_s": 3.04, "resistivity_times_mean_free_path_1e-16_ohm_m2": 28.3, "lowest_plasma_frequency_eV": 1.86, "highest_plasma_frequency_eV": 2.98, "resistivity_times_mean_free_path_along_best_axis_1e-16_ohm_m2": 19.4, "resistivity_times_mean_free_path_along_worst_axis_1e-16_ohm_m2": 40.6}, "ground_state": {"method": "r²SCAN", "program": "dft", "energy_above_hull_meV_per_atom": 79, "magnetic_order": "antiferromagnetic", "kind_of_order_is_decided_in_this_method": false}, "notes_on_the_results": {"notes": ["The plasma frequency is 2.98 eV along c, 2.13 along b and 1.86 along a, with a root mean square of 2.37. On their own k-mesh, these sums have 0.39 states per eV and atom at the Fermi level.", "The resistivity times λ is 19.4 × 10⁻¹⁶ Ω m² along c, 33.5 along b and 40.6 along a, with a harmonic mean of 28.3.", "The remaining notes are on the crystal's structure and ground state.", "The magnetic order is undecided, since the lowest states are too close to rank with confidence. DFT often gives a metal weak moments that the real one lacks, so this one's may not be real."]}, "run_times": {"this_property": ["r²SCAN single point with band energies, 5 runs (10 atoms, 528 k-points, spin-polarised): from 18 s (bands at 126 k-points) to 40 s (bands at 897 k-points) on 16 vCPUs (AMD EPYC), summing to 2.4 min.", "BoltzTraP2, band interpolation and Boltzmann transport, 3 runs (10 atoms, 14 bands): from 6 s (336 irreducible k-points) to 8 s (897 irreducible k-points) on 4 vCPUs (Intel Xeon), summing to 21 s.", "Together these used 40 vCPU-minutes."]}}